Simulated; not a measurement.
{"formula": "Ti2AlC", "space_group": "P6_3/mmc", "property": "the elastic constants, and the bulk, shear and Young's moduli", "method": {"name": "small strains, starting from the crystal as relaxed in revPBE", "program": "our DFT code", "run_in": "revPBE", "as_run": ["Our DFT code strained the relaxed crystal, in revPBE."], "in_general": "The cell is strained slightly along each independent direction, its atoms are relaxed, and the elastic constants are read from the stresses, in the ground state's own method and magnetic order. The moduli are Hill's means for a dense polycrystal at 0 K. They say how a perfect crystal gives at first, and nothing of when it yields or breaks. Our DFT code, VASP or ABINIT gives the forces and stresses, and our own scripts fit the constants to them. Outside our DFT code they also relax the atoms, and they correct VASP's stress for its cutoff."}, "notes": ["Our DFT code strained the relaxed crystal, in revPBE."], "values": {"bulk_modulus_in_GPa": 133, "shear_modulus_in_GPa": 111, "Young's_modulus_in_GPa": 260}, "structure": {"cell": {"a": 3.081, "c": 13.82}, "sites": [["Ti", "4f", "1/3", "2/3", 0.5831], ["Al", "2c", "1/3", "2/3", 0.25], ["C", "2a", 0, 0, 0]], "relaxed_in": "revPBE", "starting_structure": "a calculated one from the Materials Project"}, "notes_on_the_results": {"notes": ["Elastic constants in GPa (atoms relaxed under strains of about 2%, x along a and y in the plane of a and b): C₁₁ = 294, C₁₂ = 59.5, C₁₃ = 56.2, C₃₃ = 262, C₄₄ = 106.", "A polycrystal, by Hill's mean: bulk modulus 133 GPa, shear modulus 111 GPa, Young's modulus 260 GPa, Poisson's ratio 0.17."]}, "run_times": {"this_calculation": ["Our DFT code, revPBE relaxation in a fixed cell for the elastic constants, 4 runs (8 atoms, 2,420 k-points): from 5 s (3 steps) to 40 s (5 steps) on 16 vCPUs (AMD EPYC), summing to 74 s."]}}